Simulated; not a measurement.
{"formula": "SnMoO4", "space_group": "I4_1md", "property": "vacancy", "of": {"defect": "Mo vacancy", "charge": 0}, "method": {"name": "r²SCAN supercell, relaxed in a fixed cell", "program": "dft", "known_error": "In 25 pure metals the vacancy's energy was 0.3 eV from the measured one on average and up to 1.1 eV off; no alloy or metallic compound was checked, and of magnetic compounds only two oxides, whose O vacancies were 0.3 and 0.9 eV too high."}, "notes": ["It is in a ferromagnetic supercell of 72 atoms that repeats every 9.4 Å.", "In the compound the chemical potential of Mo is at most its element's, and wherever it is lower, the vacancy costs less by as much.", "The values leave out spin–orbit coupling.", "The remaining notes are on the crystal's structure and ground state.", "Without a U, r²SCAN can turn an insulating oxide or halide with moments into a metal.", "r²SCAN can give a metal moments that are too large, or that the real one lacks, and can choose the wrong order."], "structure": {"cell": {"a": 6.639, "c": 6.411}, "sites": [["Sn", "4a", 0, 0, 0], ["Mo", "4a", 0, 0, 0.5002], ["O", "8b", 0, 0.1931, 0.2509], ["O", "8b", 0, 0.1977, 0.7454]], "relaxed_in": "r²SCAN", "starting_structure": "a calculated one, made by putting other elements into a structure from the Materials Project or the Crystallography Open Database and relaxing it with the learned potential PET-OMat"}, "values": {"formation_energy_with_its_atom_put_in_its_element_eV": 4.31, "the_same_with_no_atom_moved_eV": 8.07, "element_as": "bcc Mo (space group Im-3m)", "change_of_net_moment_muB": -6.0}, "ground_state": {"method": "r²SCAN", "program": "dft", "energy_above_hull_meV_per_atom": 72, "magnetic_order": "ferromagnetic"}, "notes_on_the_results": {"notes": ["Relaxing moves the nearest atoms: 6 O by 0.13 to 0.27 Å outwards.", "A learned potential (PET-OMat) gave DFT its first guess, and found no other low minimum by pushing the atoms around this vacancy."]}, "run_times": {"this_property": ["The learned potential PET-OMat, relaxations of a supercell with a vacancy (71 atoms, 1 defect position): 72 s on 16 vCPUs (AMD EPYC).", "r²SCAN relaxation in a fixed cell, 2 runs (24 k-points, spin-polarised): 4.7 min (72 atoms, 5 steps) and 5.7 min (71 atoms, 8 steps) on 16 vCPUs (Intel Xeon).", "r²SCAN single point, 3 runs (spin-polarised): from 68 s (12 atoms, 1,080 k-points) to 17 min (71 atoms, 180 k-points) on 16 vCPUs, summing to 19 min.", "r²SCAN single point (12 atoms, 144 k-points, spin-polarised): 21 s on 4 vCPUs (AMD EPYC).", "Together these used 8.2 vCPU-hours.", "Its runs, timed or not, include those on the perfect crystal, but not any shared ones behind its element's energy."]}}